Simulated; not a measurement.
{"material": "amorphous Mg₀.₆Y₀.₄O₁.₂ on GaN", "family": "amorphous insulators on GaN and silicon carbide", "design": {"channel": "GaN", "host": "Mg", "guest": "Y", "share": 0.4, "nitrogen": 0}, "what": "one periodic stack of amorphous Mg₀.₆Y₀.₄O₁.₂ and GaN(0001), with two interfaces", "formula": "Ga120Mg33Y22H18N120O75", "method": "Quenched from the melt with the learned potential PET-MAD, and partly relaxed in r²SCAN with the channel's inner planes held. The barriers use this stack's line-up, HSE06 edges for the channel, and dielectric-dependent PBE0 edges for the vibrating glass. The channel is two mirrored halves, whose backs are capped with hydrogen and face each other across a gap.", "check_against_measurements": {"summary": "Barriers for holes were compared with 18 photoemission values from three groups, mostly of simple oxides on GaN. A change of insulator within one group's values was 0.63 eV off, against 1.03 eV for predicting no change, but among the metal oxides alone it was hardly better than predicting no change. Barriers for electrons failed the same check (1.6 eV off, no better than no change), and oxynitrides, the interface's own dipole and the other properties are unchecked.", "properties": {"barrier for holes": {"bar": "missed, with an error in a change of 0.63 eV, where 0.5 was allowed and predicting no change gives 1.03", "least_change_taken_as_resolved": "0.65 eV"}}, "failed": {"barrier for electrons": "an error in a change of 1.63 eV, against a bar of 0.50 and 1.60 for predicting no change"}}, "caveats": ["The hybrid's gaps of these glasses can miss those of real films by about 2 eV either way. Silica's is 9.9 eV against a measured 8.9 (Afanas'ev and Stesmans, 2000), and MgO's barriers on GaN are 2.3 eV for holes and 0.1 for electrons, against a measured 1.2 and 2.8 (Supardan and colleagues, 2019)."], "why_null": "On GaN, this method put the conduction edge about 3 eV too low for MgO, and 1.5 eV too high for an oxide of Al and Ti, so it gives no barrier for electrons for insulators like those.", "caution": "Some of these results are doubtful; see the notes after them.", "against_photoemission": "This very pair wasn't compared. In the check's MgO on GaN, the insulator's conduction edge over the channel's valence edge is 2.91 eV below one group's measured value, and the barrier for holes is 1.12 eV above one group's measured value. This design may miss by another amount.", "quench_ps": 13.8, "barriers_ev": {"electrons": null, "holes": 1.628}, "r2scan_gap_at_one_k_point_ev": 2.163, "largest_force_left_ev_angstrom": 0.041, "structure_from_learned_potential": {"lattice_angstrom": [[9.567, 5.524, 0.0], [-9.567, 5.524, 0.0], [0.0, 0.0, 47.069]], "sites_fractional": [["Ga", 0.0004, 0.5036, 0.5955], ["Ga", 0.1678, 0.8368, 0.5951], ["Ga", 0.0003, 0.0047, 0.5967], ["Ga", 0.167, 0.3345, 0.5963], ["Ga", 0.3298, 0.6687, 0.5957], ["Ga", 0.3342, 0.1705, 0.596], ["Ga", 0.4979, 0.5019, 0.5956], ["Ga", 0.6679, 0.8394, 0.5968], ["Ga", 0.5048, 0.009, 0.5962], ["Ga", 0.6681, 0.3379, 0.5968], ["Ga", 0.8324, 0.6701, 0.5966], ["Ga", 0.8353, 0.1721, 0.5981], ["N", 0.1658, 0.6694, 0.5817], ["N", 0.3354, 0.0039, 0.5823], ["N", 0.1671, 0.1692, 0.5823], ["N", 0.3319, 0.5031, 0.5824], ["N", 0.499, 0.8368, 0.5833], ["N", 0.5016, 0.3366, 0.5824], ["N", 0.6661, 0.6709, 0.583], ["N", 0.8337, 0.0052, 0.5831], ["N", 0.6711, 0.1733, 0.5827], ["N", 0.8335, 0.5039, 0.5827], ["N", 0.9994, 0.8366, 0.5828], ["N", 0.0007, 0.3362, 0.5829], ["Ga", 0.1665, 0.6668, 0.5406], ["Ga", 0.3338, 0.0007, 0.5409], ["Ga", 0.1667, 0.1669, 0.541], ["Ga", 0.3331, 0.5003, 0.541], ["Ga", 0.5, 0.834, 0.5414], ["Ga", 0.5005, 0.3335, 0.541], ["Ga", 0.6666, 0.6674, 0.5413], ["Ga", 0.8335, 0.0009, 0.5415], ["Ga", 0.668, 0.1679, 0.5412], ["Ga", 0.8332, 0.5005, 0.5411], ["Ga", 0.9996, 0.8338, 0.5412], ["Ga", 1.0, 0.3332, 0.5414], ["N", 0.0, 0.5, 0.5273], ["N", 0.1667, 0.8333, 0.5273], ["N", 0.0, 0.0, 0.5273], ["N", 0.1667, 0.3333, 0.5273], ["N", 0.3333, 0.6667, 0.5273], ["N", 0.3333, 0.1667, 0.5273], ["N", 0.5, 0.5, 0.5273], ["N", 0.6667, 0.8333, 0.5273], ["N", 0.5, 0.0, 0.5273], ["N", 0.6667, 0.3333, 0.5273], ["N", 0.8333, 0.6667, 0.5273], ["N", 0.8333, 0.1667, 0.5273], ["Ga", 0.0, 0.5, 0.4857], ["Ga", 0.1667, 0.8333, 0.4857], ["Ga", 0.0, 0.0, 0.4857], ["Ga", 0.1667, 0.3333, 0.4857], ["Ga", 0.3333, 0.6667, 0.4857], ["Ga", 0.3333, 0.1667, 0.4857], ["Ga", 0.5, 0.5, 0.4857], ["Ga", 0.6667, 0.8333, 0.4857], ["Ga", 0.5, 0.0, 0.4857], ["Ga", 0.6667, 0.3333, 0.4857], ["Ga", 0.8333, 0.6667, 0.4857], ["Ga", 0.8333, 0.1667, 0.4857], ["N", 0.1667, 0.6667, 0.4721], ["N", 0.3333, 1.0, 0.4721], ["N", 0.1667, 0.1667, 0.4721], ["N", 0.3333, 0.5, 0.4721], ["N", 0.5, 0.8333, 0.4721], ["N", 0.5, 0.3333, 0.4721], ["N", 0.6667, 0.6667, 0.4721], ["N", 0.8333, 1.0, 0.4721], ["N", 0.6667, 0.1667, 0.4721], ["N", 0.8333, 0.5, 0.4721], ["N", 0.0, 0.8333, 0.4721], ["N", 1.0, 0.3333, 0.4721], ["Ga", 0.1667, 0.6667, 0.4306], ["Ga", 0.3333, 1.0, 0.4306], ["Ga", 0.1667, 0.1667, 0.4306], ["Ga", 0.3333, 0.5, 0.4306], ["Ga", 0.5, 0.8333, 0.4306], ["Ga", 0.5, 0.3333, 0.4306], ["Ga", 0.6667, 0.6667, 0.4306], ["Ga", 0.8333, 1.0, 0.4306], ["Ga", 0.6667, 0.1667, 0.4306], ["Ga", 0.8333, 0.5, 0.4306], ["Ga", 0.0, 0.8333, 0.4306], ["Ga", 1.0, 0.3333, 0.4306], ["N", 0.0, 0.5, 0.417], ["N", 0.1667, 0.8333, 0.417], ["N", 0.0, 0.0, 0.417], ["N", 0.1667, 0.3333, 0.417], ["N", 0.3333, 0.6667, 0.417], ["N", 0.3333, 0.1667, 0.417], ["N", 0.5, 0.5, 0.417], ["N", 0.6667, 0.8333, 0.417], ["N", 0.5, 0.0, 0.417], ["N", 0.6667, 0.3333, 0.417], ["N", 0.8333, 0.6667, 0.417], ["N", 0.8333, 0.1667, 0.417], ["Ga", 0.0, 0.5, 0.3754], ["Ga", 0.1667, 0.8333, 0.3754], ["Ga", 0.0, 0.0, 0.3754], ["Ga", 0.1667, 0.3333, 0.3754], ["Ga", 0.3333, 0.6667, 0.3754], ["Ga", 0.3333, 0.1667, 0.3754], ["Ga", 0.5, 0.5, 0.3754], ["Ga", 0.6667, 0.8333, 0.3754], ["Ga", 0.5, 0.0, 0.3754], ["Ga", 0.6667, 0.3333, 0.3754], ["Ga", 0.8333, 0.6667, 0.3754], ["Ga", 0.8333, 0.1667, 0.3754], ["N", 0.1667, 0.6667, 0.3618], ["N", 0.3333, 1.0, 0.3618], ["N", 0.1667, 0.1667, 0.3618], ["N", 0.3333, 0.5, 0.3618], ["N", 0.5, 0.8333, 0.3618], ["N", 0.5, 0.3333, 0.3618], ["N", 0.6667, 0.6667, 0.3618], ["N", 0.8333, 1.0, 0.3618], ["N", 0.6667, 0.1667, 0.3618], ["N", 0.8333, 0.5, 0.3618], ["N", 0.0, 0.8333, 0.3618], ["N", 1.0, 0.3333, 0.3618], ["H", 0.3333, 1.0, 0.3401], ["H", 0.1667, 0.1667, 0.3401], ["H", 0.3333, 0.5, 0.3401], ["H", 0.5, 0.8333, 0.3401], ["H", 0.6667, 0.6667, 0.3401], ["H", 0.6667, 0.1667, 0.3401], ["H", 0.8333, 0.5, 0.3401], ["H", 0.0, 0.8333, 0.3401], ["H", 1.0, 0.3333, 0.3401], ["Ga", 0.0002, 0.5005, 0.9987], ["Ga", 0.1708, 0.8332, 0.9995], ["Ga", 0.0004, 0.9977, 0.0006], ["Ga", 0.1683, 0.3393, 0.0016], ["Ga", 0.3382, 0.668, 0.9995], ["Ga", 0.335, 0.1679, 0.0084], ["Ga", 0.5031, 0.5038, 0.9994], ["Ga", 0.6705, 0.8372, 0.9994], ["Ga", 0.5082, 0.0017, 0.9978], ["Ga", 0.6666, 0.3322, 0.9993], ["Ga", 0.8364, 0.6684, 0.0001], ["Ga", 0.843, 0.1729, 0.9986], ["N", 0.1689, 0.6664, 0.013], ["N", 0.3392, 0.0015, 0.0132], ["N", 0.1674, 0.1686, 0.0141], ["N", 0.3375, 0.5023, 0.0143], ["N", 0.5033, 0.8362, 0.0133], ["N", 0.5017, 0.3363, 0.0141], ["N", 0.6703, 0.6694, 0.0133], ["N", 0.8374, 0.0032, 0.0136], ["N", 0.6715, 0.1679, 0.0126], ["N", 0.8326, 0.5002, 0.0133], ["N", 0.004, 0.8327, 0.0139], ["N", 0.0029, 0.338, 0.0144], ["Ga", 0.1667, 0.6657, 0.0546], ["Ga", 0.3344, 0.9977, 0.0557], ["Ga", 0.1648, 0.1669, 0.0562], ["Ga", 0.3341, 0.5008, 0.0552], ["Ga", 0.5006, 0.8335, 0.0547], ["Ga", 0.5029, 0.3364, 0.056], ["Ga", 0.6675, 0.6676, 0.0548], ["Ga", 0.8333, 0.0005, 0.0548], ["Ga", 0.6675, 0.1664, 0.0543], ["Ga", 0.8339, 0.5004, 0.0547], ["Ga", 0.0004, 0.8329, 0.0551], ["Ga", 0.9993, 0.3339, 0.0553], ["N", 0.0, 0.5, 0.0688], ["N", 0.1667, 0.8333, 0.0688], ["N", 0.0, 0.0, 0.0688], ["N", 0.1667, 0.3333, 0.0688], ["N", 0.3333, 0.6667, 0.0688], ["N", 0.3333, 0.1667, 0.0688], ["N", 0.5, 0.5, 0.0688], ["N", 0.6667, 0.8333, 0.0688], ["N", 0.5, 0.0, 0.0688], ["N", 0.6667, 0.3333, 0.0688], ["N", 0.8333, 0.6667, 0.0688], ["N", 0.8333, 0.1667, 0.0688], ["Ga", 0.0, 0.5, 0.1104], ["Ga", 0.1667, 0.8333, 0.1104], ["Ga", 0.0, 0.0, 0.1104], ["Ga", 0.1667, 0.3333, 0.1104], ["Ga", 0.3333, 0.6667, 0.1104], ["Ga", 0.3333, 0.1667, 0.1104], ["Ga", 0.5, 0.5, 0.1104], ["Ga", 0.6667, 0.8333, 0.1104], ["Ga", 0.5, 0.0, 0.1104], ["Ga", 0.6667, 0.3333, 0.1104], ["Ga", 0.8333, 0.6667, 0.1104], ["Ga", 0.8333, 0.1667, 0.1104], ["N", 0.1667, 0.6667, 0.124], ["N", 0.3333, 1.0, 0.124], ["N", 0.1667, 0.1667, 0.124], ["N", 0.3333, 0.5, 0.124], ["N", 0.5, 0.8333, 0.124], ["N", 0.5, 0.3333, 0.124], ["N", 0.6667, 0.6667, 0.124], ["N", 0.8333, 1.0, 0.124], ["N", 0.6667, 0.1667, 0.124], ["N", 0.8333, 0.5, 0.124], ["N", 0.0, 0.8333, 0.124], ["N", 1.0, 0.3333, 0.124], ["Ga", 0.1667, 0.6667, 0.1655], ["Ga", 0.3333, 1.0, 0.1655], ["Ga", 0.1667, 0.1667, 0.1655], ["Ga", 0.3333, 0.5, 0.1655], ["Ga", 0.5, 0.8333, 0.1655], ["Ga", 0.5, 0.3333, 0.1655], ["Ga", 0.6667, 0.6667, 0.1655], ["Ga", 0.8333, 1.0, 0.1655], ["Ga", 0.6667, 0.1667, 0.1655], ["Ga", 0.8333, 0.5, 0.1655], ["Ga", 0.0, 0.8333, 0.1655], ["Ga", 1.0, 0.3333, 0.1655], ["N", 0.0, 0.5, 0.1791], ["N", 0.1667, 0.8333, 0.1791], ["N", 0.0, 0.0, 0.1791], ["N", 0.1667, 0.3333, 0.1791], ["N", 0.3333, 0.6667, 0.1791], ["N", 0.3333, 0.1667, 0.1791], ["N", 0.5, 0.5, 0.1791], ["N", 0.6667, 0.8333, 0.1791], ["N", 0.5, 0.0, 0.1791], ["N", 0.6667, 0.3333, 0.1791], ["N", 0.8333, 0.6667, 0.1791], ["N", 0.8333, 0.1667, 0.1791], ["Ga", 0.0, 0.5, 0.2207], ["Ga", 0.1667, 0.8333, 0.2207], ["Ga", 0.0, 0.0, 0.2207], ["Ga", 0.1667, 0.3333, 0.2207], ["Ga", 0.3333, 0.6667, 0.2207], ["Ga", 0.3333, 0.1667, 0.2207], ["Ga", 0.5, 0.5, 0.2207], ["Ga", 0.6667, 0.8333, 0.2207], ["Ga", 0.5, 0.0, 0.2207], ["Ga", 0.6667, 0.3333, 0.2207], ["Ga", 0.8333, 0.6667, 0.2207], ["Ga", 0.8333, 0.1667, 0.2207], ["N", 0.1667, 0.6667, 0.2343], ["N", 0.3333, 1.0, 0.2343], ["N", 0.1667, 0.1667, 0.2343], ["N", 0.3333, 0.5, 0.2343], ["N", 0.5, 0.8333, 0.2343], ["N", 0.5, 0.3333, 0.2343], ["N", 0.6667, 0.6667, 0.2343], ["N", 0.8333, 1.0, 0.2343], ["N", 0.6667, 0.1667, 0.2343], ["N", 0.8333, 0.5, 0.2343], ["N", 0.0, 0.8333, 0.2343], ["N", 1.0, 0.3333, 0.2343], ["H", 0.3333, 1.0, 0.256], ["H", 0.1667, 0.1667, 0.256], ["H", 0.3333, 0.5, 0.256], ["H", 0.5, 0.8333, 0.256], ["H", 0.6667, 0.6667, 0.256], ["H", 0.6667, 0.1667, 0.256], ["H", 0.8333, 0.5, 0.256], ["H", 0.0, 0.8333, 0.256], ["H", 1.0, 0.3333, 0.256], ["Mg", 0.4426, 0.286, 0.7726], ["O", 0.8286, 0.0265, 0.6853], ["Mg", 0.8105, 0.486, 0.9449], ["Y", 0.7721, 0.2946, 0.8722], ["Mg", 0.4579, 0.529, 0.8199], ["O", 0.1736, 0.3456, 0.9626], ["O", 0.5956, 0.3412, 0.8582], ["O", 0.4887, 0.4959, 0.6347], ["O", 0.6273, 0.6527, 0.8443], ["O", 0.9687, 0.0866, 0.7447], ["O", 0.6775, 0.6932, 0.746], ["Mg", 0.5593, 0.2385, 0.7148], ["O", 0.4528, 0.8305, 0.7535], ["Mg", 0.9991, 0.4198, 0.7805], ["O", 0.3872, 0.692, 0.8644], ["O", 0.8294, 0.6647, 0.6362], ["O", 0.8354, 0.4128, 0.8018], ["Y", 0.3794, 0.352, 0.8837], ["Mg", 0.0816, 0.7541, 0.766], ["Y", 0.5178, 0.1608, 0.9305], ["O", 0.6784, 0.1239, 0.8413], ["Mg", 0.7206, 0.3005, 0.7682], ["O", 0.5441, 0.2127, 0.7964], ["O", 0.8025, 0.5203, 0.9044], ["Y", 0.021, 0.3773, 0.9277], ["Y", 0.4625, 0.1062, 0.8368], ["Mg", 0.7174, 0.5689, 0.7684], ["O", 0.961, 0.1217, 0.9091], ["O", 0.3195, 0.2937, 0.7362], ["O", 0.8443, 0.6717, 0.9597], ["O", 0.9866, 0.4038, 0.8819], ["O", 0.71, 0.1898, 0.9116], ["O", 0.1714, 0.1853, 0.6837], ["O", 0.5049, 0.5145, 0.9607], ["O", 0.6832, 0.8453, 0.9606], ["O", 0.1272, 0.627, 0.7878], ["O", 0.3581, 0.4965, 0.6878], ["O", 0.0054, 0.0119, 0.6359], ["O", 0.5101, 0.9993, 0.9582], ["Mg", 0.242, 0.0158, 0.8922], ["O", 0.1668, 0.7065, 0.7297], ["O", 0.1694, 0.448, 0.7441], ["O", 0.6688, 0.3446, 0.6367], ["Y", 0.3118, 0.7205, 0.8239], ["Mg", 0.4928, 0.1774, 0.6559], ["O", 0.3866, 0.9756, 0.9017], ["O", 0.1186, 0.6367, 0.8469], ["O", 0.5232, 0.3419, 0.6843], ["O", 0.6965, 0.1067, 0.7672], ["Y", 0.5314, 0.4996, 0.7153], ["O", 0.8609, 0.6239, 0.8474], ["O", 0.8396, 0.1815, 0.6379], ["Mg", 0.1574, 0.489, 0.6521], ["O", 0.6596, 0.6491, 0.6824], ["O", 0.1734, 0.8382, 0.6345], ["O", 0.0434, 0.8745, 0.902], ["O", 0.2832, 0.1313, 0.8584], ["Mg", 0.6678, 0.0158, 0.6597], ["O", 0.5681, 0.4746, 0.7962], ["Y", 0.8222, 0.145, 0.7239], ["Y", 0.2102, 0.0682, 0.7158], ["O", 0.3264, 0.0098, 0.6833], ["Y", 0.381, 0.8869, 0.7154], ["Mg", 0.4876, 0.018, 0.774], ["Mg", 0.3376, 0.4996, 0.9442], ["Mg", 0.02, 0.7376, 0.7099], ["O", 0.4146, 0.0791, 0.7399], ["O", 0.8769, 0.1835, 0.9604], ["O", 0.2352, 0.4021, 0.9087], ["Mg", 0.0198, 0.8326, 0.9443], ["Y", 0.6726, 0.6749, 0.9354], ["O", 0.0338, 0.3578, 0.6872], ["Mg", 0.3296, 0.3287, 0.6561], ["Y", 0.8227, 0.7816, 0.8233], ["O", 0.9725, 0.4852, 0.9602], ["O", 0.3487, 0.6642, 0.9608], ["O", 0.2932, 0.4019, 0.8468], ["Y", 0.1488, 0.1882, 0.8324], ["O", 0.0143, 0.2607, 0.8019], ["O", 0.6259, 0.3891, 0.745], ["O", 0.0069, 0.5133, 0.6352], ["Mg", 0.0058, 0.1733, 0.6589], ["Mg", 0.9739, 0.5994, 0.8172], ["O", 0.314, 0.6683, 0.636], ["O", 0.3261, 0.1866, 0.9181], ["Mg", 0.2044, 0.5274, 0.8764], ["Mg", 0.575, 0.7631, 0.7703], ["Mg", 0.0372, 0.4919, 0.718], ["O", 0.9043, 0.7044, 0.7878], ["O", 0.6761, 0.1795, 0.693], ["Mg", 0.5628, 0.7168, 0.8757], ["O", 0.0465, 0.8729, 0.7405], ["O", 0.168, 0.3348, 0.6357], ["Mg", 0.172, 0.0038, 0.6534], ["O", 0.0317, 0.8583, 0.6805], ["O", 0.67, 0.8504, 0.6365], ["Y", 0.8391, 0.3527, 0.664], ["O", 0.9422, 0.5607, 0.6893], ["Y", 0.4913, 0.6743, 0.6602], ["O", 0.3831, 0.9288, 0.8098], ["O", 0.9389, 0.9907, 0.8439], ["Mg", 0.6515, 0.5038, 0.654], ["O", 0.2592, 0.2054, 0.7948], ["O", 0.1822, 0.8397, 0.9606], ["O", 0.5498, 0.5509, 0.8981], ["Mg", 0.6924, 0.5437, 0.8721], ["Mg", 0.876, 0.8779, 0.7545], ["Y", 0.7949, 0.0906, 0.8068], ["Mg", 0.3502, 0.863, 0.6505], ["Mg", 0.6617, 0.3963, 0.8178], ["O", 0.5149, 0.0269, 0.6355], ["Mg", 0.2778, 0.6401, 0.7605], ["Y", 0.0113, 0.6495, 0.8839], ["O", 0.1584, 0.6218, 0.911], ["Y", 0.8402, 0.8497, 0.665], ["Y", 0.3165, 0.8026, 0.9333], ["Y", 0.1438, 0.258, 0.7655], ["Y", 0.1346, 0.17, 0.936], ["Mg", 0.1975, 0.3531, 0.7067], ["O", 0.6433, 0.3311, 0.9609], ["O", 0.7587, 0.8861, 0.7906], ["O", 0.0266, 0.9924, 0.9625], ["O", 0.3337, 0.1719, 0.6352], ["Mg", 0.0025, 0.6817, 0.6525], ["O", 0.891, 0.3573, 0.7442], ["O", 0.723, 0.8443, 0.901], ["O", 0.4029, 0.631, 0.7932], ["Mg", 0.9171, 0.9557, 0.8857], ["O", 0.4795, 0.8505, 0.6803], ["Y", 0.7473, 0.0247, 0.9309]]}, "structure_after_r2scan": {"lattice_angstrom": [[9.567, 5.524, 0.0], [-9.567, 5.524, 0.0], [0.0, 0.0, 47.069]], "sites_fractional": [["Ga", 0.999, 0.5002, 0.5955], ["Ga", 0.1665, 0.8335, 0.595], ["Ga", 0.9988, 0.0009, 0.5965], ["Ga", 0.1657, 0.3309, 0.5961], ["Ga", 0.3283, 0.6651, 0.5958], ["Ga", 0.3328, 0.1669, 0.5957], ["Ga", 0.4967, 0.4983, 0.5954], ["Ga", 0.6663, 0.8355, 0.5969], ["Ga", 0.5032, 0.0051, 0.596], ["Ga", 0.667, 0.3344, 0.5965], ["Ga", 0.8313, 0.6667, 0.5964], ["Ga", 0.8339, 0.1686, 0.5979], ["N", 0.1646, 0.6663, 0.5818], ["N", 0.3343, 0.0007, 0.5822], ["N", 0.1659, 0.1658, 0.5822], ["N", 0.3309, 0.5001, 0.5823], ["N", 0.4978, 0.8335, 0.5833], ["N", 0.5004, 0.3333, 0.5823], ["N", 0.6651, 0.6679, 0.5829], ["N", 0.8322, 0.0018, 0.5831], ["N", 0.6696, 0.1698, 0.5826], ["N", 0.8325, 0.5007, 0.5825], ["N", 0.9984, 0.8336, 0.5827], ["N", 0.9995, 0.3332, 0.5828], ["Ga", 0.1664, 0.6665, 0.5407], ["Ga", 0.3337, 0.0003, 0.541], ["Ga", 0.1665, 0.1665, 0.541], ["Ga", 0.3328, 0.4999, 0.541], ["Ga", 0.4998, 0.8334, 0.5414], ["Ga", 0.5003, 0.3332, 0.541], ["Ga", 0.6667, 0.6672, 0.5413], ["Ga", 0.8333, 0.0006, 0.5415], ["Ga", 0.6676, 0.1674, 0.5413], ["Ga", 0.8331, 0.5001, 0.5411], ["Ga", 0.9996, 0.8335, 0.5412], ["Ga", 0.9997, 0.3329, 0.5413], ["N", 0.0, 0.5, 0.5273], ["N", 0.1667, 0.8333, 0.5273], ["N", 0.0, 0.0, 0.5273], ["N", 0.1667, 0.3333, 0.5273], ["N", 0.3333, 0.6667, 0.5273], ["N", 0.3333, 0.1667, 0.5273], ["N", 0.5, 0.5, 0.5273], ["N", 0.6667, 0.8333, 0.5273], ["N", 0.5, 0.0, 0.5273], ["N", 0.6667, 0.3333, 0.5273], ["N", 0.8333, 0.6667, 0.5273], ["N", 0.8333, 0.1667, 0.5273], ["Ga", 0.0, 0.5, 0.4857], ["Ga", 0.1667, 0.8333, 0.4857], ["Ga", 0.0, 0.0, 0.4857], ["Ga", 0.1667, 0.3333, 0.4857], ["Ga", 0.3333, 0.6667, 0.4857], ["Ga", 0.3333, 0.1667, 0.4857], ["Ga", 0.5, 0.5, 0.4857], ["Ga", 0.6667, 0.8333, 0.4857], ["Ga", 0.5, 0.0, 0.4857], ["Ga", 0.6667, 0.3333, 0.4857], ["Ga", 0.8333, 0.6667, 0.4857], ["Ga", 0.8333, 0.1667, 0.4857], ["N", 0.1667, 0.6667, 0.4721], ["N", 0.3333, 1.0, 0.4721], ["N", 0.1667, 0.1667, 0.4721], ["N", 0.3333, 0.5, 0.4721], ["N", 0.5, 0.8333, 0.4721], ["N", 0.5, 0.3333, 0.4721], ["N", 0.6667, 0.6667, 0.4721], ["N", 0.8333, 1.0, 0.4721], ["N", 0.6667, 0.1667, 0.4721], ["N", 0.8333, 0.5, 0.4721], ["N", 0.0, 0.8333, 0.4721], ["N", 1.0, 0.3333, 0.4721], ["Ga", 0.1667, 0.6667, 0.4306], ["Ga", 0.3333, 1.0, 0.4306], ["Ga", 0.1667, 0.1667, 0.4306], ["Ga", 0.3333, 0.5, 0.4306], ["Ga", 0.5, 0.8333, 0.4306], ["Ga", 0.5, 0.3333, 0.4306], ["Ga", 0.6667, 0.6667, 0.4306], ["Ga", 0.8333, 1.0, 0.4306], ["Ga", 0.6667, 0.1667, 0.4306], ["Ga", 0.8333, 0.5, 0.4306], ["Ga", 0.0, 0.8333, 0.4306], ["Ga", 1.0, 0.3333, 0.4306], ["N", 0.0, 0.5, 0.417], ["N", 0.1667, 0.8333, 0.417], ["N", 0.0, 0.0, 0.417], ["N", 0.1667, 0.3333, 0.417], ["N", 0.3333, 0.6667, 0.417], ["N", 0.3333, 0.1667, 0.417], ["N", 0.5, 0.5, 0.417], ["N", 0.6667, 0.8333, 0.417], ["N", 0.5, 0.0, 0.417], ["N", 0.6667, 0.3333, 0.417], ["N", 0.8333, 0.6667, 0.417], ["N", 0.8333, 0.1667, 0.417], ["Ga", 0.0, 0.5, 0.3754], ["Ga", 0.1667, 0.8333, 0.3754], ["Ga", 0.0, 0.0, 0.3754], ["Ga", 0.1667, 0.3333, 0.3754], ["Ga", 0.3333, 0.6667, 0.3754], ["Ga", 0.3333, 0.1667, 0.3754], ["Ga", 0.5, 0.5, 0.3754], ["Ga", 0.6667, 0.8333, 0.3754], ["Ga", 0.5, 0.0, 0.3754], ["Ga", 0.6667, 0.3333, 0.3754], ["Ga", 0.8333, 0.6667, 0.3754], ["Ga", 0.8333, 0.1667, 0.3754], ["N", 0.1667, 0.6667, 0.3618], ["N", 0.3333, 1.0, 0.3618], ["N", 0.1667, 0.1667, 0.3618], ["N", 0.3333, 0.5, 0.3618], ["N", 0.5, 0.8333, 0.3618], ["N", 0.5, 0.3333, 0.3618], ["N", 0.6667, 0.6667, 0.3618], ["N", 0.8333, 1.0, 0.3618], ["N", 0.6667, 0.1667, 0.3618], ["N", 0.8333, 0.5, 0.3618], ["N", 0.0, 0.8333, 0.3618], ["N", 1.0, 0.3333, 0.3618], ["H", 0.3333, 1.0, 0.3401], ["H", 0.1667, 0.1667, 0.3401], ["H", 0.3333, 0.5, 0.3401], ["H", 0.5, 0.8333, 0.3401], ["H", 0.6667, 0.6667, 0.3401], ["H", 0.6667, 0.1667, 0.3401], ["H", 0.8333, 0.5, 0.3401], ["H", 0.0, 0.8333, 0.3401], ["H", 1.0, 0.3333, 0.3401], ["Ga", 0.9973, 0.4987, 0.9991], ["Ga", 0.1684, 0.8316, 0.9996], ["Ga", 0.998, 0.9954, 0.0007], ["Ga", 0.1664, 0.337, 0.0012], ["Ga", 0.336, 0.6649, 0.9989], ["Ga", 0.3333, 0.1664, 0.0081], ["Ga", 0.5013, 0.5018, 0.9991], ["Ga", 0.6683, 0.8338, 0.9986], ["Ga", 0.5058, 0.9989, 0.9977], ["Ga", 0.6639, 0.3292, 0.9994], ["Ga", 0.8339, 0.6673, 0.001], ["Ga", 0.8408, 0.17, 0.9981], ["N", 0.1676, 0.6647, 0.0128], ["N", 0.3377, 0.9999, 0.013], ["N", 0.1654, 0.1666, 0.0139], ["N", 0.3355, 0.5001, 0.014], ["N", 0.5011, 0.8332, 0.0129], ["N", 0.5002, 0.3347, 0.014], ["N", 0.6673, 0.6673, 0.0136], ["N", 0.8347, 0.0007, 0.0134], ["N", 0.6697, 0.1652, 0.0124], ["N", 0.83, 0.4979, 0.0135], ["N", 0.0029, 0.8317, 0.0142], ["N", 0.0006, 0.3355, 0.0141], ["Ga", 0.1667, 0.6655, 0.0544], ["Ga", 0.3343, 0.9975, 0.0555], ["Ga", 0.1644, 0.1668, 0.0561], ["Ga", 0.3341, 0.5008, 0.055], ["Ga", 0.5003, 0.8331, 0.0544], ["Ga", 0.5025, 0.3363, 0.0559], ["Ga", 0.6669, 0.6674, 0.0548], ["Ga", 0.8326, 0.0002, 0.0546], ["Ga", 0.6675, 0.1661, 0.0542], ["Ga", 0.8333, 0.4999, 0.0548], ["Ga", 0.0002, 0.8327, 0.0553], ["Ga", 0.9991, 0.3336, 0.0551], ["N", 0.0, 0.5, 0.0688], ["N", 0.1667, 0.8333, 0.0688], ["N", 0.0, 0.0, 0.0688], ["N", 0.1667, 0.3333, 0.0688], ["N", 0.3333, 0.6667, 0.0688], ["N", 0.3333, 0.1667, 0.0688], ["N", 0.5, 0.5, 0.0688], ["N", 0.6667, 0.8333, 0.0688], ["N", 0.5, 0.0, 0.0688], ["N", 0.6667, 0.3333, 0.0688], ["N", 0.8333, 0.6667, 0.0688], ["N", 0.8333, 0.1667, 0.0688], ["Ga", 0.0, 0.5, 0.1104], ["Ga", 0.1667, 0.8333, 0.1104], ["Ga", 0.0, 0.0, 0.1104], ["Ga", 0.1667, 0.3333, 0.1104], ["Ga", 0.3333, 0.6667, 0.1104], ["Ga", 0.3333, 0.1667, 0.1104], ["Ga", 0.5, 0.5, 0.1104], ["Ga", 0.6667, 0.8333, 0.1104], ["Ga", 0.5, 0.0, 0.1104], ["Ga", 0.6667, 0.3333, 0.1104], ["Ga", 0.8333, 0.6667, 0.1104], ["Ga", 0.8333, 0.1667, 0.1104], ["N", 0.1667, 0.6667, 0.124], ["N", 0.3333, 1.0, 0.124], ["N", 0.1667, 0.1667, 0.124], ["N", 0.3333, 0.5, 0.124], ["N", 0.5, 0.8333, 0.124], ["N", 0.5, 0.3333, 0.124], ["N", 0.6667, 0.6667, 0.124], ["N", 0.8333, 1.0, 0.124], ["N", 0.6667, 0.1667, 0.124], ["N", 0.8333, 0.5, 0.124], ["N", 0.0, 0.8333, 0.124], ["N", 1.0, 0.3333, 0.124], ["Ga", 0.1667, 0.6667, 0.1655], ["Ga", 0.3333, 1.0, 0.1655], ["Ga", 0.1667, 0.1667, 0.1655], ["Ga", 0.3333, 0.5, 0.1655], ["Ga", 0.5, 0.8333, 0.1655], ["Ga", 0.5, 0.3333, 0.1655], ["Ga", 0.6667, 0.6667, 0.1655], ["Ga", 0.8333, 1.0, 0.1655], ["Ga", 0.6667, 0.1667, 0.1655], ["Ga", 0.8333, 0.5, 0.1655], ["Ga", 0.0, 0.8333, 0.1655], ["Ga", 1.0, 0.3333, 0.1655], ["N", 0.0, 0.5, 0.1791], ["N", 0.1667, 0.8333, 0.1791], ["N", 0.0, 0.0, 0.1791], ["N", 0.1667, 0.3333, 0.1791], ["N", 0.3333, 0.6667, 0.1791], ["N", 0.3333, 0.1667, 0.1791], ["N", 0.5, 0.5, 0.1791], ["N", 0.6667, 0.8333, 0.1791], ["N", 0.5, 0.0, 0.1791], ["N", 0.6667, 0.3333, 0.1791], ["N", 0.8333, 0.6667, 0.1791], ["N", 0.8333, 0.1667, 0.1791], ["Ga", 0.0, 0.5, 0.2207], ["Ga", 0.1667, 0.8333, 0.2207], ["Ga", 0.0, 0.0, 0.2207], ["Ga", 0.1667, 0.3333, 0.2207], ["Ga", 0.3333, 0.6667, 0.2207], ["Ga", 0.3333, 0.1667, 0.2207], ["Ga", 0.5, 0.5, 0.2207], ["Ga", 0.6667, 0.8333, 0.2207], ["Ga", 0.5, 0.0, 0.2207], ["Ga", 0.6667, 0.3333, 0.2207], ["Ga", 0.8333, 0.6667, 0.2207], ["Ga", 0.8333, 0.1667, 0.2207], ["N", 0.1667, 0.6667, 0.2343], ["N", 0.3333, 1.0, 0.2343], ["N", 0.1667, 0.1667, 0.2343], ["N", 0.3333, 0.5, 0.2343], ["N", 0.5, 0.8333, 0.2343], ["N", 0.5, 0.3333, 0.2343], ["N", 0.6667, 0.6667, 0.2343], ["N", 0.8333, 1.0, 0.2343], ["N", 0.6667, 0.1667, 0.2343], ["N", 0.8333, 0.5, 0.2343], ["N", 0.0, 0.8333, 0.2343], ["N", 1.0, 0.3333, 0.2343], ["H", 0.3333, 1.0, 0.256], ["H", 0.1667, 0.1667, 0.256], ["H", 0.3333, 0.5, 0.256], ["H", 0.5, 0.8333, 0.256], ["H", 0.6667, 0.6667, 0.256], ["H", 0.6667, 0.1667, 0.256], ["H", 0.8333, 0.5, 0.256], ["H", 0.0, 0.8333, 0.256], ["H", 1.0, 0.3333, 0.256], ["Mg", 0.4311, 0.2635, 0.7721], ["O", 0.8233, 0.0166, 0.685], ["Mg", 0.8043, 0.487, 0.9463], ["Y", 0.759, 0.2683, 0.8705], ["Mg", 0.4479, 0.5118, 0.8193], ["O", 0.1691, 0.3408, 0.9622], ["O", 0.591, 0.324, 0.859], ["O", 0.486, 0.4891, 0.6344], ["O", 0.6133, 0.6372, 0.8442], ["O", 0.9598, 0.0691, 0.7441], ["O", 0.6663, 0.6737, 0.7457], ["Mg", 0.5486, 0.2205, 0.7144], ["O", 0.4414, 0.8126, 0.7535], ["Mg", 0.9868, 0.4006, 0.7813], ["O", 0.3723, 0.6765, 0.8647], ["O", 0.8267, 0.6585, 0.6359], ["O", 0.8234, 0.3914, 0.8026], ["Y", 0.3608, 0.3403, 0.8831], ["Mg", 0.072, 0.7373, 0.7667], ["Y", 0.508, 0.1551, 0.9306], ["O", 0.6653, 0.0977, 0.8404], ["Mg", 0.7091, 0.28, 0.7685], ["O", 0.5318, 0.1926, 0.7969], ["O", 0.789, 0.548, 0.908], ["Y", 0.0103, 0.3716, 0.9288], ["Y", 0.448, 0.0839, 0.8373], ["Mg", 0.7067, 0.5499, 0.7684], ["O", 0.9458, 0.1111, 0.9078], ["O", 0.3103, 0.2773, 0.7354], ["O", 0.8404, 0.6705, 0.9613], ["O", 0.9643, 0.4034, 0.8847], ["O", 0.6926, 0.1755, 0.9105], ["O", 0.1657, 0.1709, 0.683], ["O", 0.5011, 0.5082, 0.9603], ["O", 0.6795, 0.8371, 0.9599], ["O", 0.1148, 0.607, 0.7881], ["O", 0.353, 0.4822, 0.6871], ["O", 0.0004, 0.0026, 0.6357], ["O", 0.5049, 0.9939, 0.958], ["Mg", 0.231, 0.0071, 0.8928], ["O", 0.1552, 0.69, 0.73], ["O", 0.163, 0.4331, 0.7432], ["O", 0.6666, 0.3375, 0.6363], ["Y", 0.2964, 0.6994, 0.8238], ["Mg", 0.4894, 0.1696, 0.6556], ["O", 0.3773, 0.9694, 0.902], ["O", 0.1051, 0.6239, 0.8478], ["O", 0.5204, 0.3305, 0.6839], ["O", 0.685, 0.0865, 0.767], ["Y", 0.5253, 0.4851, 0.7149], ["O", 0.8455, 0.6051, 0.8477], ["O", 0.8361, 0.1742, 0.6375], ["Mg", 0.1527, 0.4798, 0.6522], ["O", 0.6554, 0.6392, 0.6823], ["O", 0.1699, 0.8317, 0.6344], ["O", 0.0327, 0.8694, 0.9022], ["O", 0.2728, 0.1144, 0.8579], ["Mg", 0.6632, 0.0073, 0.6598], ["O", 0.5581, 0.456, 0.7961], ["Y", 0.8118, 0.1279, 0.724], ["Y", 0.1982, 0.051, 0.7159], ["O", 0.3223, 0.9999, 0.6834], ["Y", 0.3704, 0.8714, 0.7159], ["Mg", 0.4752, 0.9992, 0.7745], ["Mg", 0.3339, 0.492, 0.9432], ["Mg", 0.0075, 0.721, 0.7103], ["O", 0.4045, 0.0631, 0.7403], ["O", 0.8713, 0.1777, 0.9596], ["O", 0.2186, 0.3941, 0.9079], ["Mg", 0.0125, 0.8282, 0.9446], ["Y", 0.6699, 0.6636, 0.9338], ["O", 0.0297, 0.3474, 0.6865], ["Mg", 0.3257, 0.3203, 0.656], ["Y", 0.8092, 0.7627, 0.8233], ["O", 0.9653, 0.4817, 0.9607], ["O", 0.3416, 0.6562, 0.96], ["O", 0.285, 0.3799, 0.8442], ["Y", 0.1393, 0.1665, 0.8311], ["O", 0.0039, 0.2413, 0.8013], ["O", 0.6164, 0.3699, 0.7449], ["O", 0.0026, 0.5053, 0.6352], ["Mg", 0.0014, 0.1643, 0.6587], ["Mg", 0.9598, 0.5801, 0.8179], ["O", 0.3108, 0.6605, 0.636], ["O", 0.3115, 0.1785, 0.918], ["Mg", 0.1877, 0.5283, 0.8785], ["Mg", 0.563, 0.744, 0.77], ["Mg", 0.0293, 0.4758, 0.7183], ["O", 0.8931, 0.6851, 0.7881], ["O", 0.6701, 0.1663, 0.6927], ["Mg", 0.5482, 0.7028, 0.8757], ["O", 0.0356, 0.855, 0.741], ["O", 0.1646, 0.3269, 0.6353], ["Mg", 0.1678, 0.9978, 0.6538], ["O", 0.0271, 0.8473, 0.681], ["O", 0.6648, 0.8408, 0.6365], ["Y", 0.8338, 0.3424, 0.6642], ["O", 0.934, 0.5475, 0.6892], ["Y", 0.4873, 0.6654, 0.6606], ["O", 0.3671, 0.908, 0.81], ["O", 0.9252, 0.9737, 0.843], ["Mg", 0.6485, 0.4956, 0.6538], ["O", 0.244, 0.1777, 0.7931], ["O", 0.1772, 0.8382, 0.9607], ["O", 0.5291, 0.5365, 0.8981], ["Mg", 0.677, 0.5293, 0.8726], ["Mg", 0.8653, 0.8596, 0.7547], ["Y", 0.7851, 0.069, 0.8063], ["Mg", 0.346, 0.8571, 0.6511], ["Mg", 0.6489, 0.3766, 0.8183], ["O", 0.511, 0.0187, 0.6354], ["Mg", 0.2665, 0.6221, 0.7606], ["Y", 0.9938, 0.642, 0.8847], ["O", 0.1463, 0.6221, 0.9114], ["Y", 0.8358, 0.8405, 0.665], ["Y", 0.309, 0.7978, 0.9335], ["Y", 0.1341, 0.2419, 0.7648], ["Y", 0.1191, 0.1623, 0.9354], ["Mg", 0.1923, 0.3397, 0.7063], ["O", 0.6393, 0.3243, 0.9609], ["O", 0.7469, 0.865, 0.79], ["O", 0.0198, 0.9885, 0.9625], ["O", 0.3307, 0.1645, 0.6349], ["Mg", 0.9989, 0.6739, 0.6526], ["O", 0.8822, 0.3387, 0.7444], ["O", 0.7087, 0.8332, 0.9003], ["O", 0.3917, 0.6138, 0.7931], ["Mg", 0.903, 0.9438, 0.8852], ["O", 0.4717, 0.839, 0.6807], ["Y", 0.7347, 0.0142, 0.9307]]}, "definitions": "The barrier for holes is the channel's valence edge less the insulator's, and that for electrons is the insulator's conduction edge less the channel's. By our own rule, the glass's valence edge passes over one filled level for every 20 anions, which in oxides usually puts it 0.2 to 0.7 eV under the highest, and with nitrogen can put it further. Its conduction edge passes over up to as many empty levels that are spread over fewer than ten atoms.", "notes_on_the_results": {"known_limit": "Against 12 measured cases on GaN and SiC, ten of this method's conduction edges were within about 0.8 eV, as often high as low. MgO's was about 3 eV too low, and that of an oxide of Al and Ti 1.5 eV too high. So a change in the barrier for electrons between insulators was no better than predicting none. "}, "run_times": ["r²SCAN and HSE06 on the channel's crystal (4 atoms): 11 s on 16 vCPUs (Intel Xeon).", "melt, quench and vibrations of the glass with PET-MAD, 6 runs (110 atoms): 3,032 to 3,095 s each on 4 vCPUs (AMD EPYC).", "r²SCAN relaxation of the glass in the DFT code, 6 runs (110 atoms): 83 to 278 s each on 16 vCPUs (AMD EPYC, Intel Xeon).", "levels of the glass in the DFT code, once with HSE06 and twice with dielectric-dependent PBE0, 6 runs (110 atoms): 227 to 669 s each on 16 vCPUs (AMD EPYC, Intel Xeon).", "melt and quench of the insulator on the channel with PET-MAD, 10 runs (298 atoms): 686 to 2,311 s each on 16 vCPUs (AMD EPYC, Intel Xeon).", "r²SCAN relaxation of the stack in the DFT code, 10 runs (388 atoms): 307 to 519 s each on 16 vCPUs (AMD EPYC, Intel Xeon)."]}